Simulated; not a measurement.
{"formula": "Y2AlSb", "space_group": "Amm2", "property": "Mössbauer parameters", "of": {"nucleus": "121Sb"}, "method": {"name": "r²SCAN+rVV10", "program": "dft", "known_error": "In our tests its isomer shifts missed 16 measured ones by 0.5 mm/s on average, and its quadrupole couplings missed 83 measured ones of various elements, three of them Sb's, by 10% in the median."}, "notes": ["The parameters are for atoms at rest. Velocities are for the γ ray of 37.13 keV. The coupling is eQVzz, for the ground level's tabulated quadrupole moment Q of −543 mb (Stone, IAEA, INDC(NDS)-0833, 2021).", "The isomer shift is against InSb, from the density at the nucleus by a straight line that is fitted to the measured shifts of 16 sites. In our tests that line put InSb itself at +0.47 mm/s, and not at zero. How well it ranks similar crystals hasn't been tested.", "Spin–orbit coupling is left out, which can move the gradients at and beside Sb. In our tests it moved some heavy elements' by next to nothing, and Bi's in Bi₂Se₃ by over half."], "structure": {"cell": {"a": 4.132, "b": 4.422, "c": 11.187}, "sites": [["Y", "2a", 0, 0, 0], ["Y", "2b", 0.5, 0, 0.2805], ["Al", "2a", 0, 0, 0.7332], ["Sb", "2b", 0.5, 0, 0.5613]], "relaxed_in": "r²SCAN+rVV10", "starting_structure": "a calculated one from the Alexandria database"}, "values": {"sites": {"Sb": {"isomer_shift_mm_per_s": 1.77, "quadrupole_coupling_mm_per_s": 3.35, "Vzz_1e21_V_per_m2": -7.64, "asymmetry": 0.32, "Vzz_axis": "along b"}}}, "ground_state": {"method": "r²SCAN+rVV10", "program": "dft", "energy_above_hull_meV_per_atom": 95, "magnetic_order": "none"}, "notes_on_the_results": {"notes": ["By Löwdin's projections, Sb's valence shell holds 1.42 s and 3.72 p electrons, of which the p orbital along the axis of Vzz holds 1.31 electrons, and the two across it 1.20 each on average. These counts move charge from anions to cations, so they compare only between sites with like neighbours, and to about 0.03 electron. In our tests an imbalance of under 0.2 electron followed the gradient poorly. In a few test crystals an s electron was worth about −19 mm/s of shift, and a p electron +1."]}, "run_times": {"this_property": ["r²SCAN+rVV10 single point with electric field gradients, 2 runs (4 atoms): 10 s (3,960 k-points) and 30 s (10,240 k-points) on 16 vCPUs (AMD EPYC).", "r²SCAN+rVV10 single point (4 atoms, 2,048 k-points): 14 s on 16 vCPUs (AMD EPYC).", "Together these used 14 vCPU-minutes."]}}